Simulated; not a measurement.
{"formula": "Cu2Zn6Al", "space_group": "C2/m", "property": "optical response and colour of a metal", "method": {"name": "r²SCAN", "program": "dft", "known_error": "In our tests on 21 metals, its reflectance near 633 nm missed the measured one by 4 percentage points in the median, but by 19 to 28 in copper, TiN and AuAl₂, and in an earlier test by 38 in VN."}, "notes": ["The spectrum is that of independent particles, without local fields or spin–orbit coupling. The free electrons' damping isn't calculated, but taken as 0.1 eV. The transitions between bands are smeared by 0.1 eV, and their lifetimes, which would smooth peaks and dips, are left out.", "A reflectance is a flat surface's at normal incidence, and the colour is that of its mirror reflection in daylight. They and ε are means over polarisations. The film is free-standing and has that mean ε, and the sunlight is AM1.5G. The sphere is far smaller than the wavelength, and a value for a range is a mean over photon energy. The dip is the lowest clear local minimum from 390 to 750 nm, and its place is only rough.", "r²SCAN puts the filled d bands of Cu too high, so any transitions from them begin too low, in a true metal by some tenths of an eV.", "The lowest plasmon is taken as the first energy at which ε₁ rises through zero with an ε₂ under 2, or under 5 if that zero is sharp. The strongest peak of energy loss can lie far higher. Over 8 eV ε₁ often grazes zero, so the plasmon can be many eV wide, and another zero could have counted. Its energy hasn't been tested against measurement."], "structure": {"cell": {"a": 11.552, "b": 2.639, "c": 9.005, "beta": 114.01}, "sites": [["Cu", "4i", 0.3661, 0, 0.756], ["Zn", "4i", 0.0215, 0, 0.6745], ["Zn", "4i", 0.2744, 0, 0.1309], ["Zn", "4i", 0.3288, 0, 0.4474], ["Al", "2a", 0, 0, 0]], "relaxed_in": "r²SCAN", "starting_structure": "a calculated one from the Alexandria database"}, "values": {"unscreened_plasma_energy_of_free_electrons_eV": 7.91, "least_unscreened_plasma_energy_over_polarisations_eV": 7.48, "polarisation_of_plasmon_and_onset": "in the direction in which the crystal conducts best", "lowest_plasmon_eV": 13.01, "interband_onset_eV": null, "reflectance_percent": {"450 nm": 70, "550 nm": 66, "633 nm": 70, "650 nm": 70}, "permittivity_at_633_nm": {"ε1": -15, "ε2": 27}, "dip_in_reflectance": {"wavelength_nm": 530, "reflectance_percent": 66}, "interband_ε2": {"0.5 eV": 75, "0.75 eV": 37, "1 eV": 27, "1.25 eV": 21, "1.5 eV": 25, "2 eV": 25, "3 eV": 18, "5 eV": 3.8}, "plasmonic_quality_−ε1/ε2_at_633_nm": 0.55, "colour_CIELAB": {"L*": 86, "a*": 3, "b*": -2, "C*": 3}, "sunlight_absorbed_by_an_opaque_piece_percent": 25, "daylight_through_a_10_nm_film_percent": 16, "width_of_hyperbolic_range_eV": 0.0, "absorption_of_a_small_sphere_in_water_um2_per_um3": {"400 to 700 nm": 9.2, "700 to 1350 nm": 3.5}, "mean_interband_ε2_from_800_to_2500_nm": 32}, "ground_state": {"method": "r²SCAN", "program": "dft", "energy_above_hull_meV_per_atom": 53, "magnetic_order": "none"}, "notes_on_the_results": {"notes": ["The free electrons' plasma energy is 7.91 eV (8.4 nearly perpendicular to the bc plane, 7.8 at 4° from c and 7.5 along b). The plasmon is given for light polarised in the direction in which the crystal conducts best. With the transitions between bands, the lowest plasmon lies at 13.01 eV, where that polarisation's ε₁ rises through zero and ε₂, with the free electrons' part, is 0.87.", "Up to 8 eV, the mean ε₂ of the transitions between bands has a local peak of 30 at 1.8 eV. For light polarised in the direction in which the crystal conducts best, the ε₂ of the transitions between bands is already over 1 at 0.3 eV, the lowest energy that is looked at, so no onset is given. A clear window, in which it stays under 1 just above the plasmon, is looked for only where the plasmon lies under 5 eV.", "At 633 nm, depending on the polarisation, the reflectance runs from 65 to 75%, a contrast of 9 points by the unrounded values.", "The absorption of a small sphere of it in water has no strong, clear peak between 0.5 and 5 eV, but rises to 93 μm² per μm³ by 5 eV. The sphere's plasmon needs ε₁ near −3.5 and a small ε₂."]}, "run_times": {"this_property": ["r²SCAN single point with independent-particle optics (9 atoms, 480 k-points, 120-point k-mesh for the optics, 98 bands, k·p interpolation between the k-points): 2.2 min on 4 vCPUs (AMD EPYC)."]}}